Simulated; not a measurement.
{"formula": "AgCuZnSiTe4", "space_group": "I-4", "property": "point defect", "of": {"defect": "Mg on Cu's site"}, "method": {"name": "HSE06 supercell at one k-point, with the atoms held where r²SCAN+rVV10 left them after a search in PBEsol, and corrected for its size", "program": "VASP 6.6.1, with our DFT code for the band gap and the permittivities, and pydefect 0.10.1 for the correction", "known_error": "Twenty donors' levels were 0.13 eV from measured ones on average, but the eight deeper than 0.1 eV were 0.3 off and the worst 1.2."}, "notes": ["Charges from +1 to −1 were calculated, in a supercell of 48 atoms whose images lie 11.3 Å apart. There, at one mean-value k-point, away from Γ, VASP relaxed seven defect structures with PBEsol, and then, with r²SCAN+rVV10, the best at each charge that the defect held. A relaxation stops, often at its first step in the second functional, once it is predicted to gain under 4 meV more in the first or 8 meV in the second, and that gain is counted. One that runs out of steps may have up to 50 meV left. The size correction (after Kumagai and Oba) uses a static permittivity of 11.1 to 11.9 by axis, from our DFT code's perturbation theory with r²SCAN. That functional gives this crystal a direct gap of only 0.48 eV, so the permittivity is a rough one, from a coarse k-mesh that avoids the points of high symmetry.", "Only the nearest neighbours are listed, so longer bonds may be left out.", "A shallow level's depth isn't the hybrid's own, since the model takes its mass and permittivity from the study in r²SCAN.", "The remaining notes are on the crystal's structure and ground state.", "The ground state's two gaps alone don't show whether spin–orbit coupling has inverted the bands.", "r²SCAN+rVV10 puts Cu's and Ag's filled d levels too high, so such a compound's gap is typically 0.6 to 1.1 eV too narrow, and can close.", "With spin–orbit coupling a gap in r²SCAN+rVV10 is usually too narrow, unless the bands are inverted, so it needn't be nearer the real one than the gap without."], "caution": "Some of these results are doubtful; see the notes after them.", "structure": {"cell": {"a": 6.038, "c": 12.176}, "sites": [["Ag", "2a", 0, 0, 0], ["Cu", "2b", 0, 0, 0.5], ["Zn", "2c", 0, 0.5, 0.25], ["Si", "2d", 0, 0.5, 0.75], ["Te", "8g", 0.228, 0.2461, 0.6266]], "relaxed_in": "r²SCAN+rVV10", "starting_structure": "a calculated one from the Open Quantum Materials Database"}, "values": {"host_band_gap_eV": 0.98, "stable_charges": [1, 0], "further_charges_may_be_stable": true, "transition_levels": [{"charges": "+1/0", "above_valence_band_eV": 0.97, "below_conduction_band_eV": 0.01, "kind": "shallow donor"}]}, "ground_state": {"method": "r²SCAN+rVV10", "program": "our DFT code", "energy_above_hull_meV_per_atom": 28, "magnetic_order": "none"}, "notes_on_the_results": {"notes": ["VASP then ran HSE06 on two of the defect's structures and on the perfect cell, with the atoms held. Those are the states that were stable in r²SCAN or might become so, and the hybrid hasn't tested any other charge. The valence-band top is the perfect cell's highest level, moved by r²SCAN's step from its k-point to the true top, and the gap of 1.0 eV is HSE06's by our DFT code. These values leave out spin–orbit coupling, which narrows the ground state's gap by 0.17 eV.", "As the Fermi level rises through the gap, the defect's charge goes from +1 to 0. (+1/0) is shallow: no deeper state of its electron was found, and a hydrogen-like model with a calculated band mass of 0.13 free-electron masses binds it by roughly 0.013 eV. No negative state was found to be stable in the gap.", "Counting from the valence-band top, the study from r²SCAN+rVV10's energies, in the same gap, has (+1/0) shallow, about 0.013 eV from the conduction-band bottom by a hydrogen-like model.", "At a charge of +1, it has 4 Te at 2.72 Å, where Cu had 4 Te at 2.55 Å.", "At a charge of −1 the extra electrons spread widely from each of the search's usual starting structures that settled in PBEsol, whose conduction band lies too low. So two distorted starting structures were relaxed again at a k-point where that band lies 0.37 eV higher. None gave a settled structure with those electrons localised in the gap. A DX centre isn't ruled out."]}, "run_times": {"this_property": ["Our DFT code, r²SCAN single point, 2 runs (8 atoms): 7 s (4×4×4 k-mesh) and 31 s (200 k-points) on 4 vCPUs (Intel Xeon).", "Our DFT code, r²SCAN single point with band energies, 3 runs (8 atoms): from 6 s (5×5×5 k-mesh, bands at 3 k-points) to 46 s (5×5×5 k-mesh, bands at 97 k-points) on 4 vCPUs, summing to 63 s.", "Our DFT code, HSE06 single point with band energies (8 atoms, 75 k-points, bands at 2 k-points): 2.1 min on 16 vCPUs (AMD EPYC).", "Our DFT code, HSE06 single point (8 atoms, 75 k-points): 58 s on 16 vCPUs (AMD EPYC).", "Our DFT code, r²SCAN DFPT permittivity and Born charges with their ground state (8 atoms, 4×4×4 k-mesh): 3.7 min on 16 vCPUs (AMD EPYC).", "Our DFT code, r²SCAN DFPT Γ-point phonons with their ground state (8 atoms, 4×4×4 k-mesh): 13 min on 16 vCPUs (AMD EPYC).", "pydefect, finite-size charge corrections, 8 runs: 2 to 3 s each on 4 vCPUs (AMD EPYC), summing to 17 s.", "Its runs, timed or not, include those on the perfect crystal, and the semilocal search for the defect's structures."]}}